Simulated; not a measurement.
{"formula": "Ca3La4", "space_group": "I4/mmm", "property": "magnetic moments under pressure", "method": {"name": "r²SCAN, from cells of slightly less and more volume with the shape and atoms relaxed, at 0 K", "program": "dft", "known_error": "In our tests of r²SCAN on three strongly magnetic metals, the net moment's fall with pressure was within 12% of the measured one in two of them, but three times too small in YFe₂, and in 29 crystals whose d ln m/d ln V was 1 or more, another meta-GGA found no magnetic order in half, and typically differed by a factor of two in the rest."}, "caution": "The crystal's structure or ground state is in some doubt; see the notes after the results.", "values": {"log_moment_slope_with_log_volume": 2.4, "hydrostatic_bulk_modulus_GPa": 20.2}, "structure": {"cell": {"a": 3.822, "c": 38.85}, "sites": [["Ca", "2a", 0, 0, 0], ["Ca", "4e", 0, 0, 0.2876], ["La", "4e", 0, 0, 0.1384], ["La", "4e", 0, 0, 0.4261]], "relaxed_in": "r²SCAN", "starting_structure": "a calculated one from the Alexandria database"}, "ground_state": {"method": "r²SCAN", "program": "dft", "energy_above_hull_meV_per_atom": 17, "magnetic_order": "antiferromagnetic"}, "notes_on_the_results": {"notes": ["With 2% less and more volume (steps of 0.02 in ln V), and the shape and atoms relaxed, in the same magnetic order, the pressure changes by +0.41 and −0.40 GPa, which is a bulk modulus of 20.2 GPa. Each 1% of volume changes a by 0.34% and c by 0.32%.", "The integral of the spin density's size, which is 0.44 μB per atom, changes by −5.04% when squeezed and by +4.56% when stretched, so d ln m/d ln V is 2.40.", "The remaining notes are on the crystal's structure and ground state.", "DFT often gives a metal weak moments that the real one lacks, so this one's may not be real.", "In its magnetic order, a distortion strains the crystal by up to 0.3%, which is averaged out in the structure that is given."]}, "run_times": {"this_property": ["r²SCAN relaxation in a fixed cell, 9 runs (14 atoms, 196 k-points, spin-polarised): from 85 s (2 steps) to 4.2 min (3 steps) on 16 vCPUs (AMD EPYC), summing to 24 min."]}}